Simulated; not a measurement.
{"formula": "PtCu2Au8", "space_group": "C2/m", "property": "relaxed structure and formation energy", "method": {"name": "r²SCAN", "program": "dft", "known_error": "On alloys and other crystals with few anions or none in our tests, it missed measured formation enthalpies by 0.05 eV per atom and volumes by 1.5% on average."}, "notes": ["A learned potential took the relaxation's first steps, and DFT finished it. No distortion of lower symmetry was looked for, except any that an order of spins or orbitals brings, so the crystal may be unstable against one.", "The values with spin–orbit coupling rest on a further run, with no atom moved. All the others leave it out.", "The hull is built from a list of measured and predicted phases of these elements, in the same method. Most of those were relaxed by a learned potential and then loosely by DFT, which in a few left the potential's cell as it was.", "In our tests the cohesive energies of 22 transition metals missed by 0.4 eV per atom on average, and a compound carries its elements' errors in proportion.", "The states at the Fermi level are averaged over about 0.1 eV.", "A label such as Au1 counts that element's sites, in the structure's order.", "The formation energy is relative to fcc Pt, fcc Cu and fcc Au.", "Our list of phases has no other structure of this formula, so none was compared."], "structure": {"cell": {"a": 14.34, "b": 4.078, "c": 6.417, "beta": 107.4}, "sites": [["Pt", "2a", 0, 0, 0], ["Cu", "4i", 0.2738, 0, 0.3599], ["Au", "4i", 0.1007, 0, 0.4605], ["Au", "4i", 0.1816, 0, 0.9158], ["Au", "4i", 0.3551, 0, 0.7966], ["Au", "4i", 0.454, 0, 0.2705]], "relaxed_in": "r²SCAN", "before_relaxation": {"source": "a calculated one from the Alexandria database", "space_group": "C2/m", "cell": {"a": 14.487, "b": 4.117, "c": 6.504, "beta": 107.08}, "sites": [["Pt", "2a", 0, 0, 0], ["Cu", "4i", 0.2739, 0, 0.3604], ["Au", "4i", 0.1, 0, 0.4608], ["Au", "4i", 0.1816, 0, 0.9157], ["Au", "4i", 0.3558, 0, 0.7977], ["Au", "4i", 0.454, 0, 0.2699]]}}, "values": {"formation_energy_eV_per_atom": -0.009, "energy_above_hull_meV_per_atom": 40, "cohesive_energy_eV_per_atom": 3.72, "band_gap_eV": 0.0, "states_at_fermi_level_per_eV_per_atom": 0.3, "unenhanced_sommerfeld_coefficient_mJ_per_K2_per_mol_of_atoms": 0.7, "density_g_per_cm3": 17.6, "volume_Å3_per_atom": 16.28, "magnetic_order": "none", "formation_energy_with_spin_orbit_eV_per_atom": -0.015, "band_gap_with_spin_orbit_eV": 0.0, "states_at_fermi_level_with_spin_orbit_per_eV_per_atom": 0.32, "dimensions_of_bonding": 3, "is_polar": false, "nearest_neighbours_Å": {"Cu–Au": 2.69, "Pt–Au": 2.81}, "neighbours": {"Pt": "12 Au (2 at 2.81, 6 at 2.88 and 4 at 2.93 Å) [cuboctahedron]", "Cu": "10 Au at 2.69 to 2.89 Å and 2 Cu at 2.93 Å [cuboctahedron]", "Au1": "3 Cu (2 at 2.74 and 1 at 2.75 Å), 8 Au at 2.80 to 3.08 Å and 1 Pt at 2.88 Å [cuboctahedron]", "Au2": "3 Cu (1 at 2.76 and 2 at 2.89 Å), 8 Au at 2.80 to 2.90 Å and 1 Pt at 2.81 Å [cuboctahedron]", "Au3": "3 Cu (1 at 2.69 and 2 at 2.73 Å), 7 Au (3 at 2.81, 3 at 2.90 and 1 at 2.95 Å) and 2 Pt at 2.93 Å [cuboctahedron]", "Au4": "1 Cu at 2.81 Å, 9 Au at 2.82 to 2.95 Å and 2 Pt at 2.88 Å [cuboctahedron]"}, "shortest_distances_of_other_pairs_Å": {"Pt–Cu": 3.92}, "lowest_mixture_of_other_formulas": [{"formula": "Au", "share_of_atoms": 0.545}, {"formula": "PtCu2Au2", "space_group": "I4/mmm", "share_of_atoms": 0.455, "formation_energy_eV_per_atom": -0.108, "structure_is_from": "our own calculations"}], "energy_above_that_mixture_meV_per_atom": 40}, "notes_on_the_results": {"notes": ["No lower state came from starting with parallel or opposed spins."]}, "run_times": {"relaxation_and_ground_state": ["The learned potential PET-MAD, first guess at the structure, which DFT may not use (11 atoms): 15 s on 4 vCPUs (AMD EPYC).", "r²SCAN single point, 5 runs (11 atoms): from 16 s (192 k-points, light settings) to 29 s (72 k-points, spin-polarised) on 4 vCPUs (AMD EPYC), summing to 95 s.", "r²SCAN single point, 8 runs: from 23 s (11 atoms, 200 k-points, spin-polarised, light settings) to 94 s (22 atoms, 96 k-points, spin-polarised, light settings) on 16 vCPUs, summing to 5.7 min.", "r²SCAN relaxation, 2 runs (11 atoms): 56 s (225 k-points, 8 steps) and 2.4 min (540 k-points, 7 steps) on 16 vCPUs.", "r²SCAN single point with band energies (11 atoms, 240 k-points, bands at 366 k-points): 32 s on 16 vCPUs (AMD EPYC).", "r²SCAN single point with density of states (11 atoms, 135 k-points, 1,080-point k-mesh for the density of states): 31 s on 16 vCPUs (Intel Xeon).", "r²SCAN+SOC single point with density of states (11 atoms, 135 k-points, 1,080-point k-mesh for the density of states): 8.6 min on 16 vCPUs (Intel Xeon).", "Together these used 5.1 vCPU-hours."]}}